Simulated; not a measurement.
{"formula": "PtSe2", "space_group": "P-3m1", "property": "the band gap in LAK, TASK, mTASK or HLE17, semilocal stand-ins for a hybrid", "method": {"name": "a meta-GGA made for gaps, starting from the crystal as relaxed in r²SCAN+rVV10", "program": "VASP 6.6.1", "settings": {"functional": "mTASK"}, "run_in": "mTASK", "in_general": "Each meta-GGA is self-consistent on the ground state's structure and magnetic order, without spin–orbit coupling. In our tests against measured gaps, mean errors for s–p semiconductors and wide-gap insulators were: TASK +0.1 and −0.5 eV, mTASK +0.4 and +0.5, LAK −0.2 and −2.4, HLE17 −0.3 and −1.7, and r²SCAN −0.6 and −2.5. All were low for oxides with empty d shells, and TASK averaged −0.7 in oxides and fluorides. VASP gives the levels, and our own scripts find the band edges. Any check in GPAW calls Libxc through a wrapper of our own for LAK and HLE17, and makes some of its PAW files afresh."}, "structure": {"cell": {"a": 3.729, "c": 5.271}, "sites": [["Pt", "1a", 0, 0, 0], ["Se", "2d", "1/3", "2/3", 0.2464]], "relaxed_in": "r²SCAN+rVV10", "starting_structure": "a measured one from the Crystallography Open Database"}, "values": {"band_gap_in_mTASK_in_eV": 0.05, "excess_of_the_least_direct_gap_over_the_band_gap_in_mTASK_in_eV": 0.68}, "notes_on_the_results": {"notes": ["Band gap in mTASK, by VASP, on the structure that r²SCAN+rVV10 gave: 0.05 eV, indirect, from Γ to a point near k = (0, 0.28, 0.3). The least direct gap is 0.73 eV, at a point near k = (0, 0.25, 0.28). Here k is in the reciprocal axes of the conventional cell.", "Band gap in r²SCAN+rVV10 itself, by our DFT code in the ground state: none, as the valence and conduction bands overlap, by at least 0.22 eV. The valence bands' top is at Γ, and the conduction bands' bottom at a point near k = (0, 0.29, 0.3)."]}, "run_times": {"this_calculation": ["VASP, mTASK ground state and band-edge search (3 atoms, 450 k-points): 63 s on 16 vCPUs (AMD EPYC)."]}}